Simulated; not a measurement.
{"formula": "Ti2Fe2IrPtGa2", "space_group": "P-4m2", "property": "orbital make-up of the electronic states", "method": {"name": "r²SCAN, with Löwdin's projections of the states", "program": "our DFT code", "known_error": "In our tests on 61 crystals, our DFT code and VASP agreed within 0.05 eV on a centre and 1 point on a share nine times in ten, but another choice of orbitals often changes a share by 10 to 60% of itself, and typically moves a centre by 0.1 eV, or by 0.3 for an early metal's d and 0.7 for a metal's p."}, "notes": ["Our DFT code projects the states on free atoms' orbitals, made orthogonal by Löwdin's method, and our own script averages over energy, so counts and shares are approximate.", "A shell's centre is the mean energy of the middle 80% of its filled states, over all its element's atoms, and its marks are the means around their 10% and 90% points. Its count includes its share of the bonds, so a formally empty shell has one too.", "Energies are from the Fermi level, and states are counted down to −12 eV, or −17 for Ti 3d, Ga 4s and Ga 4p. A shell may have gaps between its marks, so its centre is a mean and needn't be a level. Weight in a distant band can pull a mark far out, and the centre too.", "Densities of states are of both spins, and are converged to about 5%, except beside narrow peaks and in dips. Those at the Fermi level are averaged over about 0.1 eV, so beside a steep edge they take in its tail.", "The rest of the states lies in shells that aren't named, such as most elements' outer s, or in no orbital, as between the atoms. Most metals' empty p shells aren't projected on, so their neighbours' counts and shares take in part of that weight.", "These states are calculated without spin–orbit coupling, which would split Ir 5d and Pt 5d.", "The remaining notes are on the crystal's structure and ground state.", "r²SCAN puts the magnetic metals Cr, Fe and Co too low in energy beside many of their compounds, so one that has been made can seem unstable, most of all where that element is among its competing phases.", "r²SCAN can give a metal moments that are too large, or that the real one lacks, and can choose the wrong order."], "caution": "The crystal's structure or ground state is in some doubt; see the notes after the results.", "structure": {"cell": {"a": 4.234, "c": 6.121}, "sites": [["Ti", "2g", 0, 0.5, 0.2451], ["Fe", "1a", 0, 0, 0], ["Fe", "1c", 0.5, 0.5, 0.5], ["Ir", "1b", 0.5, 0.5, 0], ["Pt", "1d", 0, 0, 0.5], ["Ga", "2g", 0, 0.5, 0.751]], "relaxed_in": "r²SCAN", "starting_structure": "a calculated one from the Open Quantum Materials Database"}, "values": {"filled_shells": {"Ti 3d": {"electrons_per_atom": 2.9, "centre_eV": -2.53, "lower_mark_eV": -5.6, "upper_mark_eV": -0.6}, "Fe 3d": {"electrons_per_atom": 6.9, "centre_eV": -1.73, "lower_mark_eV": -3.8, "upper_mark_eV": -0.5}, "Ir 5d": {"electrons_per_atom": 8.0, "centre_eV": -3.59, "lower_mark_eV": -5.3, "upper_mark_eV": -1.7}, "Pt 5d": {"electrons_per_atom": 8.9, "centre_eV": -4.47, "lower_mark_eV": -5.9, "upper_mark_eV": -2.5}, "Ga 4s": {"electrons_per_atom": 1.2, "centre_eV": -7.79, "lower_mark_eV": -9.5, "upper_mark_eV": -2.7}, "Ga 4p": {"electrons_per_atom": 2.6, "centre_eV": -3.93, "lower_mark_eV": -6.5, "upper_mark_eV": -1.1}}, "states_at_the_fermi_level_per_eV_per_atom": 0.27, "mean_states_per_eV_per_atom_in_ranges_from_the_fermi_level": {"−1.5 to 0 eV": 0.85, "−0.3 to 0 eV": 0.41, "0 to 0.3 eV": 0.31, "0 to 1.5 eV": 0.45}, "shares_at_the_fermi_level_percent": {"Fe 3d": 44, "Ti 3d": 24, "Ga 4p": 10, "Ir 5d": 8, "Pt 5d": 5, "Ga 4s": 1, "the rest": 7}, "states_at_the_fermi_level_per_eV_per_atom_of_its_element": {"Ti 3d": 0.26, "Fe 3d": 0.48, "Ir 5d": 0.18, "Pt 5d": 0.11, "Ga 4s": 0.015, "Ga 4p": 0.11}}, "ground_state": {"method": "r²SCAN", "program": "our DFT code", "energy_above_hull_meV_per_atom": 56, "magnetic_order": "antiferromagnetic"}, "notes_on_the_results": {"notes": ["Within 1.5 eV of the Fermi level the density of states, per eV and atom and averaged over about 0.1 eV, is highest (1.20) at −0.75 eV. It stays above half of that from −2.78 to −0.23 eV, which reaches beyond those 1.5 eV. Within 1.5 eV of the Fermi level it is lowest (0.27) at the Fermi level.", "The remaining notes are on the crystal's structure and ground state.", "In its magnetic order, a distortion shifts atoms by up to 0.02 Å, which is averaged out in the structure that is given."]}, "run_times": {"this_property": ["Our DFT code, r²SCAN single point with density of states (32 atoms, 150 k-points, 704-point k-mesh for the density of states, spin-polarised): 13 min on 16 vCPUs (AMD EPYC)."]}}